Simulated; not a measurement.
{"subject": "A step of wet etching: the Si–H bond of Si(SiH₃)(PH₂)(OH)–H, attacked in water by peracetic acid, as an oxidant, with 3 further water molecules", "context": "The cluster is a free molecule that stands for one site of silicon with phosphorus, with no lattice to hold it. The etchant is met in mixtures of HF, H₂O₂ and acetic acid. Clusters and etchants are crossed systematically, so this needn't be a workable etch, and one step's rate isn't a film's etch rate.", "cluster_smiles": "O[Si:1]([SiH3])(P)[H:2]", "etchant_smiles": "[OH:3][O:4]C(C)=O", "numbered_atoms": "1 is the centre, 2 leaves it, and 3 or an atom like it attacks, and parts from 4. Protons on N, O, S and halogens are free to move, so the names are of the starting forms.", "total_charge": 0, "method": {"search": "A learned potential (OrbMol-v2), with a correction for the solvent that we fitted to DFT, searched at random for the complexes, intermediates and saddles, with protons passing directly or by way of the other molecules. It kept only paths on which the named etchant breaks the named bond, though a water may bind the centre too, and which leave the cluster's other bonds whole. So an attack by another of the molecules, on another bond or on a capping group may be faster. Most of that search ran on a quicker network that we taught to copy the potential, which then refined the lowest. A further search sought only a 1,2-shift, in which the oxidant's O binds one end of the bond, and the other end moves on to it as the oxidant splits. All structures are closed shells, so no path by way of radicals, or of the solid's own electrons and holes, was searched.", "structures_and_vibrations": "B3LYP-D4 in PySCF, in a C-PCM continuum of water with SMD's radii (but at least 2 Å for metals), then converged the lowest candidates, followed each saddle downhill to both its ends by relaxations in short steps, and gave the vibrations, by differences of its forces. Its basis is def2-SVP on H to F, and def2-TZVP on heavier atoms without the main groups' f functions, with diffuse functions on N, chalcogens and halogens. Every structure, vibration and energy here is from DFT or beyond. ", "energies": "Final energies are single points by PySCF, in the def2-TZVPD basis with density fitting, in SMD's continuum of water at 25 °C, with SMD18's radii for Br and I and at least 2 Å for each metal. Elements past Kr have def2's scalar-relativistic core potentials, and there is no other relativity, no spin–orbit coupling and no counterpoise correction. The second continuum is C-PCM, with 1.2 times the van der Waals radii (1.32 Å for H, and at least 2.4 Å for metals) and no surface tensions. The values in a vacuum are on the same structures. There most ions with two or more negative charges don't bind their last electrons, which only the basis holds in. CCSD(T) is a composite estimate of its basis limit in a vacuum, with ωB97M-V's solvation energy added: Hartree–Fock in quadruple zeta, MP2's correlation extrapolated from triple and quadruple zeta (both by PySCF), and Psi4's DLPNO-CCSD(T) less its local MP2 in triple zeta, with its normal cut-offs, but for a tight one on pairs and looser ones on triples. The bases are jun-cc-pV(n+d)Z for H, B to F and Al to Cl, cc-pwCVnZ for the d block, and aug-cc-pwCVnZ less its highest diffuse shell for the heavier p block, with core potentials from Cu on. The d block's outer cores and the heavier p block's d shells are correlated, and other cores are frozen. On 14 small reactions of ours, the local approximation was 0.014 eV (0.6% of their mean size) from canonical CCSD(T) on average, and at most 0.04 eV (3%), and bound every complex a little too weakly.", "charges_and_bond_orders": "Charges, Wiberg's bond orders (both in intrinsic atomic orbitals) and frontier levels are ωB97M-V's in SMD. Atoms are numbered by their lines in that point's own structure, and angles are in degrees.", "free_energies": "A free energy adds to each method's energy the zero-point and thermal terms of a rigid rotor and harmonic oscillator, with Grimme's free-rotor entropy for soft modes, at 1 mol/L. Each state is the lowest arrangement that was found for it, with no symmetry number or entropy of conformers, so values are for one bond. Changes of conformer and of hydrogen bonds, the moves of protons away from an intermediate's centre or within the reactants' and products' complexes, and a metal's uptake of water are all taken to be fast.", "barriers_and_rates": "The barrier is the largest rise in free energy along the path, from the separate reactants, their complex, or any intermediate that is reached before that rise's top. B3LYP-D4, with estimated thermal terms, judges which minima off the path are so reached. But where such a minimum seemed deep enough to raise the barrier, and its way in lay within about 30 kJ/mol of that top, ωB97M-V at 25 °C settles it for all methods. Every method's barrier is along the path that is lowest by ωB97M-V, which needn't be its own lowest. Rates are Eyring's, with no tunnelling or recrossing. The continuum is that of pure water at 25 °C at every temperature, which is a rough stand-in for a hot or concentrated bath, and its own entropy is counted in the energy. Bringing molecules together costs a gas's entropy here, so a barrier from the separate reactants probably grows too fast with temperature, by roughly 15 kJ/mol in 100 K, and these rates give no reliable activation energy."}, "known_errors": "These calculations missed their check against measurements, in every method. On 31 measured rates of molecules in water, ωB97M-V's barriers are 13 kJ/mol (17%) off on average, which is over a hundredfold in rate. It orders 49 of 53 clearly different pairs of molecules' rates rightly, but its differences are about as far off as the measured ones are large. Against 19 etch rates of Si, Ge and their compounds, each taken as one site's barrier, it's 27 kJ/mol (30%) off, and orders only 16 of 21 clear pairs rightly, so it doesn't predict selectivities. Its 22 activation energies are 30 kJ/mol (51%) too low on average. No molecule tested an oxidation, fluoride's attack on Si, or any bond of Si or Ge but Si–O, and nothing tested HfO₂, ZrO₂, a low-k film or any III–V compound but AlN. For Si–Si and Si–H bonds, ωB97M-V's barriers are 4 kJ/mol (5%) off on average against five etch rates of silicon, in baths with no oxidant. In our oxidations by peroxides, ωB97M-V is on average 14 kJ/mol (about 12% of the barrier) above CCSD(T) at 100 highest saddles whose O–O is over 1.7 Å, by up to 49, but on average level with it at 292 shorter ones. So a barrier with a long O–O is probably too high, and its choice between two mechanisms with unlike O–O lengths is unreliable. The products' complex is the lowest oxidised form that was found, which may lie further steps beyond the last saddle. In our own tests, three new searches in place of the one, with an earlier and less thorough way of following them up, moved 102 barriers by 4 kJ/mol (6%) on average, 13 of them by over 10, and by at most 26. Converging and vibrating the structures again in a triple-zeta basis on every atom moved 21 smaller cases' barriers by 1.2 kJ/mol (1.4%) on average, and by at most 4. The forces leave out the grid's response. Adding it, on a finer grid, moved 34 structures' free energies by 0.3 kJ/mol on average (0.4% of a typical barrier), and by at most 3.", "separate_reactants": {"about": "The zero of every level is the cluster alone at 1 mol/L, and the etchant together with its waters at 1 mol/L, each in the continuum.", "cluster": {"centre": "Si2", "centre's_charge": 0.83, "centre's_neighbours": [{"atoms": "Si2–H6", "group": "H, which leaves", "length_ang": 1.489, "bond_order": 0.89, "charge": -0.17}, {"atoms": "Si2–O1", "group": "OH", "length_ang": 1.669, "bond_order": 0.74, "charge": -0.91, "hydrogen_bonds_accepted": 0, "angle_from_the_leaving_atom": 110}, {"atoms": "Si2–Si3", "group": "SiH₃", "length_ang": 2.346, "bond_order": 0.97, "charge": 0.37, "angle_from_the_leaving_atom": 111}, {"atoms": "Si2–P4", "group": "PH₂", "length_ang": 2.266, "bond_order": 0.98, "charge": -0.17, "angle_from_the_leaving_atom": 106}], "highest_filled_eV": -9.307, "lowest_empty_eV": 0.944}, "etchant_with_its_waters": {"molecules": "C₂H₄O₃ + 3 H₂O", "highest_filled_eV": -11.032}}, "mechanism": "oxidation in several steps", "lowest_path_found": [{"point": "the reactants' complex", "molecules": "C₂H₄O₃ + Si₂H₇PO + 3 H₂O", "free_energy_at_25_C_kJ_per_mol": {"ωB97M-V": 18.1, "PBE0-D3(BJ)": 13.9, "r²SCAN-D4": 15.8, "LC-ωPBE-D3(BJ)": 16.5, "ωB97M-V in C-PCM": 25.3}, "energy_without_thermal_terms_by_ωB97M-V_kJ_per_mol": -37.7, "centre": "Si2", "centre's_charge": 0.83, "centre's_neighbours": [{"atoms": "Si2–H5", "group": "H, which leaves", "length_ang": 1.489, "bond_order": 0.9, "charge": -0.16}, {"atoms": "Si2–O1", "group": "OH", "length_ang": 1.668, "bond_order": 0.73, "charge": -0.89, "hydrogen_bonds_accepted": 1, "angle_from_the_leaving_atom": 110}, {"atoms": "Si2–Si3", "group": "SiH₃", "length_ang": 2.348, "bond_order": 0.95, "charge": 0.34, "angle_from_the_leaving_atom": 111}, {"atoms": "Si2–P4", "group": "PH₂", "length_ang": 2.266, "bond_order": 0.98, "charge": -0.14, "angle_from_the_leaving_atom": 106}]}, {"point": "saddle 1", "what": "Between the two ends of its descents, Si2–O6 forms and H26 moves from O6 to O12.", "unstable_mode_per_cm": "380i", "that_mode_mostly_changes": ["O6–H26", "O12–H26"], "free_energy_at_25_C_kJ_per_mol": {"ωB97M-V": 65.8, "PBE0-D3(BJ)": 62.0, "r²SCAN-D4": 55.0, "LC-ωPBE-D3(BJ)": 66.5, "ωB97M-V in C-PCM": 75.5}, "energy_without_thermal_terms_by_ωB97M-V_kJ_per_mol": 16.1, "note": "By ωB97M-V, with the thermal terms, it lies under a neighbouring minimum, and so is no barrier from that side.", "centre": "Si2", "centre's_charge": 0.89, "centre's_neighbours": [{"atoms": "Si2–H5", "group": "H, which leaves", "length_ang": 1.488, "bond_order": 0.87, "charge": -0.18}, {"atoms": "Si2–O1", "group": "OH", "length_ang": 1.694, "bond_order": 0.69, "charge": -0.87, "hydrogen_bonds_accepted": 1, "angle_from_the_leaving_atom": 118}, {"atoms": "Si2–Si3", "group": "SiH₃", "length_ang": 2.344, "bond_order": 0.94, "charge": 0.34, "angle_from_the_leaving_atom": 120}, {"atoms": "Si2–P4", "group": "PH₂", "length_ang": 2.348, "bond_order": 0.81, "charge": -0.27, "angle_from_the_leaving_atom": 95}, {"atoms": "Si2–O6", "group": "O(O)", "length_ang": 2.157, "bond_order": 0.24, "charge": -0.45, "hydrogen_bonds_accepted": 1, "angle_from_the_leaving_atom": 75}], "other_changing_bonds": [{"atoms": "O6–H26", "length_ang": 1.266, "bond_order": 0.37}, {"atoms": "O12–H26", "length_ang": 1.159, "bond_order": 0.47}]}, {"point": "intermediate 1", "what": "an adduct", "molecules": "Si₂C₂H₁₀PO₄⁻ + H₃O⁺ + 2 H₂O", "free_energy_at_25_C_kJ_per_mol": {"ωB97M-V": 72.7, "PBE0-D3(BJ)": 67.6, "r²SCAN-D4": 57.9, "LC-ωPBE-D3(BJ)": 76.6, "ωB97M-V in C-PCM": 77.8}, "energy_without_thermal_terms_by_ωB97M-V_kJ_per_mol": 10.2, "centre": "Si2", "centre's_charge": 0.93, "centre's_neighbours": [{"atoms": "Si2–H5", "group": "H, which leaves", "length_ang": 1.493, "bond_order": 0.84, "charge": -0.19}, {"atoms": "Si2–O1", "group": "OH", "length_ang": 1.721, "bond_order": 0.64, "charge": -0.84, "hydrogen_bonds_accepted": 1, "angle_from_the_leaving_atom": 119}, {"atoms": "Si2–Si3", "group": "SiH₃", "length_ang": 2.355, "bond_order": 0.93, "charge": 0.31, "angle_from_the_leaving_atom": 120}, {"atoms": "Si2–P4", "group": "PH₂", "length_ang": 2.412, "bond_order": 0.74, "charge": -0.33, "angle_from_the_leaving_atom": 90}, {"atoms": "Si2–O6", "group": "O(O)", "length_ang": 1.891, "bond_order": 0.41, "charge": -0.52, "hydrogen_bonds_accepted": 1, "angle_from_the_leaving_atom": 80}]}, {"point": "saddle 2", "what": "Between the two ends of its descents, H5–O6 forms, Si2–H5 breaks, O6–O7 breaks and H25 moves from O11 to O10.", "unstable_mode_per_cm": "574i", "that_mode_mostly_changes": ["H5–O6", "O6–O7"], "free_energy_at_25_C_kJ_per_mol": {"ωB97M-V": 117.3, "PBE0-D3(BJ)": 94.6, "r²SCAN-D4": 60.2, "LC-ωPBE-D3(BJ)": 134.7, "ωB97M-V in C-PCM": 124.0}, "energy_without_thermal_terms_by_ωB97M-V_kJ_per_mol": 60.1, "centre": "Si2", "centre's_charge": 1.01, "centre's_neighbours": [{"atoms": "Si2–H5", "group": "H, which leaves", "length_ang": 1.558, "bond_order": 0.63, "charge": -0.12}, {"atoms": "Si2–O1", "group": "OH", "length_ang": 1.711, "bond_order": 0.64, "charge": -0.86, "hydrogen_bonds_accepted": 1, "angle_from_the_leaving_atom": 123}, {"atoms": "Si2–Si3", "group": "SiH₃", "length_ang": 2.348, "bond_order": 0.92, "charge": 0.32, "angle_from_the_leaving_atom": 121}, {"atoms": "Si2–P4", "group": "PH₂", "length_ang": 2.366, "bond_order": 0.76, "charge": -0.28, "angle_from_the_leaving_atom": 87}, {"atoms": "Si2–O6", "group": "O(O)", "length_ang": 1.771, "bond_order": 0.53, "charge": -0.54, "hydrogen_bonds_accepted": 1, "angle_from_the_leaving_atom": 63}], "other_changing_bonds": [{"atoms": "H5–O6", "length_ang": 1.754, "bond_order": 0.18}, {"atoms": "O6–O7", "length_ang": 1.684, "bond_order": 0.67}, {"atoms": "O10–H25", "length_ang": 1.555, "bond_order": 0.16}]}, {"point": "the products' complex", "molecules": "Si₂H₇PO₂ + C₂H₄O₂ + 3 H₂O", "free_energy_at_25_C_kJ_per_mol": {"ωB97M-V": -424.9, "PBE0-D3(BJ)": -423.3, "r²SCAN-D4": -420.2, "LC-ωPBE-D3(BJ)": -427.4, "ωB97M-V in C-PCM": -422.8}, "energy_without_thermal_terms_by_ωB97M-V_kJ_per_mol": -489.5, "centre": "Si2", "centre's_charge": 1.19, "centre's_neighbours": [{"atoms": "Si2–H5", "group": "H(O), which leaves", "length_ang": 2.292, "bond_order": 0, "charge": 0.39}, {"atoms": "Si2–O1", "group": "OH", "length_ang": 1.65, "bond_order": 0.77, "charge": -0.93, "hydrogen_bonds_accepted": 0}, {"atoms": "Si2–Si3", "group": "SiH₃", "length_ang": 2.343, "bond_order": 0.93, "charge": 0.35}, {"atoms": "Si2–P4", "group": "PH₂", "length_ang": 2.27, "bond_order": 0.9, "charge": -0.2}, {"atoms": "Si2–O6", "group": "OH", "length_ang": 1.661, "bond_order": 0.74, "charge": -0.89, "hydrogen_bonds_accepted": 1}]}], "barrier": {"at_25_C_kJ_per_mol": {"ωB97M-V": 117.3, "PBE0-D3(BJ)": 94.6, "r²SCAN-D4": 60.2, "LC-ωPBE-D3(BJ)": 134.7, "ωB97M-V in C-PCM": 124.0}, "range_over_the_methods_kJ_per_mol": 74.5, "that_range_as_percent_of_ωB97M-V's_barrier": 64, "by_ωB97M-V_it_runs": "from the separate reactants to saddle 2", "its_parts_by_ωB97M-V_kJ_per_mol": {"energy_in_a_vacuum": 54.5, "the_continuum": 5.6, "zero_point_energy": 1.7, "thermal_enthalpy": -1.7, "minus_T_times_entropy": 57.3}, "the_same_rise_by_the_structures'_B3LYP-D4_kJ_per_mol": 94.6}, "rates": [{"celsius": 25, "barrier_by_ωB97M-V_kJ_per_mol": 117.3, "log10_of_the_rate_per_second_with_1_mol_per_L_of_etchant": {"ωB97M-V": -7.8, "PBE0-D3(BJ)": -3.8, "r²SCAN-D4": 2.2, "LC-ωPBE-D3(BJ)": -10.8, "ωB97M-V in C-PCM": -8.9}, "log10_of_the_dilute_rate_constant_from_the_separate_reactants_by_ωB97M-V_L_per_mol_s": -7.8}, {"celsius": 80, "barrier_by_ωB97M-V_kJ_per_mol": 128.2, "log10_of_the_rate_per_second_with_1_mol_per_L_of_etchant": {"ωB97M-V": -6.1, "PBE0-D3(BJ)": -2.7, "r²SCAN-D4": 2.3, "LC-ωPBE-D3(BJ)": -8.7, "ωB97M-V in C-PCM": -7.1}}], "another_path": {"mechanism": "oxidation in one step", "points": ["the reactants' complex", {"point": "saddle 3", "what": "Between the two ends of its descents, Si2–O6 forms, H5–O6 forms, Si2–H5 breaks, O6–O7 breaks, H20 moves from O6 to O12, H26 moves from O12 to O13 and H29 moves from O13 to O10.", "unstable_mode_per_cm": "815i", "that_mode_mostly_changes": ["H5–O6"], "free_energy_at_25_C_kJ_per_mol": {"ωB97M-V": 129.5, "PBE0-D3(BJ)": 102.9, "r²SCAN-D4": 66.8, "LC-ωPBE-D3(BJ)": 150.9, "ωB97M-V in C-PCM": 137.6}, "energy_without_thermal_terms_by_ωB97M-V_kJ_per_mol": 86.7, "centre": "Si2", "centre's_charge": 0.88, "centre's_neighbours": [{"atoms": "Si2–H5", "group": "H, which leaves", "length_ang": 1.579, "bond_order": 0.6, "charge": -0.06}, {"atoms": "Si2–O1", "group": "OH", "length_ang": 1.641, "bond_order": 0.81, "charge": -0.91, "hydrogen_bonds_accepted": 0, "angle_from_the_leaving_atom": 109}, {"atoms": "Si2–Si3", "group": "SiH₃", "length_ang": 2.351, "bond_order": 0.95, "charge": 0.4, "angle_from_the_leaving_atom": 106}, {"atoms": "Si2–P4", "group": "PH₂", "length_ang": 2.261, "bond_order": 0.98, "charge": -0.14, "angle_from_the_leaving_atom": 101}, {"atoms": "Si2–O6", "group": "OH(O)", "length_ang": 2.77, "bond_order": 0.1, "charge": -0.42, "hydrogen_bonds_accepted": 0, "angle_from_the_leaving_atom": 23}], "other_changing_bonds": [{"atoms": "H5–O6", "length_ang": 1.456, "bond_order": 0.26}, {"atoms": "O6–O7", "length_ang": 1.75, "bond_order": 0.61}], "other_imaginary_modes_counted_as_real_per_cm": ["43i"]}, "the products' complex"], "barrier_at_25_C_kJ_per_mol": {"ωB97M-V": 129.5, "PBE0-D3(BJ)": 102.9, "r²SCAN-D4": 66.8, "LC-ωPBE-D3(BJ)": 150.9, "ωB97M-V in C-PCM": 137.6}}, "net_reaction": {"about": "That bond's reaction with the neutral reagent, between separate molecules in the continuum with no explicit water, each at 1 mol/L but for water, which is pure. The path's own products may differ from these, as by taking up water. Against eight measured equilibria, ωB97M-V's net reactions are 28 kJ/mol (109%) too favourable for the four in which HF replaces a borate's OH, and 6 (47%) off on average for the rest.", "smiles": "CC(=O)OO + O[SiH]([SiH3])P >> CC(=O)O + O[Si](O)([SiH3])P", "free_energy_at_25_C_kJ_per_mol": {"ωB97M-V": -440.1, "PBE0-D3(BJ)": -430.6, "r²SCAN-D4": -427.0, "LC-ωPBE-D3(BJ)": -441.5, "CCSD(T)": -448.6, "ωB97M-V in C-PCM": -435.7}, "energy_without_thermal_terms_by_ωB97M-V_kJ_per_mol": -448.7}, "starts_in_the_search": 9339, "series": ["Si(SiH₃)(OH)R–H, in which what changes is the group R on the centre", "Si(SiH₃)(PH₂)(OH)–H with each etchant"], "structures_ang": {"the separate cluster": ["O -1.506 -0.118 1.108", "Si 0.086 -0.222 0.619", "Si 0.532 1.762 -0.550", "P 0.553 -2.002 -0.704", "H -1.890 -0.876 1.577", "H 0.977 -0.358 1.804", "H 1.969 1.801 -0.930", "H 0.224 2.951 0.287", "H -0.291 1.823 -1.787", "H -0.563 -1.811 -1.563", "H -0.093 -2.950 0.138"], "the reactants' complex": ["O 0.322 -2.014 0.731", "Si 1.866 -1.405 0.566", "Si 1.980 0.188 -1.156", "P 2.406 -0.513 2.578", "H 2.828 -2.516 0.324", "O -1.439 -1.235 2.521", "O -0.994 0.118 2.649", "C -1.352 0.908 1.611", "C -0.826 2.296 1.796", "O -1.984 0.499 0.658", "O -1.329 -0.514 -3.218", "O -1.913 1.770 -1.811", "O -1.153 -2.503 -1.374", "H -1.195 -1.777 -2.052", "H 1.663 -0.379 -2.494", "H 3.359 0.745 -1.199", "H 1.031 1.296 -0.872", "H 1.969 0.804 2.281", "H 3.757 -0.285 2.195", "H -0.766 -1.612 1.870", "H 0.018 2.424 1.100", "H -0.481 2.473 2.822", "H -1.613 3.012 1.520", "H -1.513 0.337 -2.745", "H -0.463 -0.387 -3.633", "H -1.144 2.359 -1.809", "H -1.952 1.409 -0.898", "H -0.216 -2.204 -0.100", "H -0.868 -3.292 -1.861"], "saddle 1": ["O 1.167 0.422 1.359", "Si 1.382 0.712 -0.297", "Si 2.236 -1.041 -1.598", "P 3.281 2.086 -0.156", "H 0.523 1.748 -0.930", "O -0.559 -0.210 -0.473", "O -0.675 -1.491 0.164", "C -1.336 -2.399 -0.585", "C -1.336 -3.736 0.097", "O -1.835 -2.150 -1.663", "O -2.059 3.423 -0.722", "O -2.335 1.101 0.529", "O -1.028 1.250 2.798", "H 1.932 0.656 1.907", "H 3.436 -1.608 -0.921", "H 2.690 -0.476 -2.900", "H 1.311 -2.168 -1.895", "H 4.285 1.080 -0.081", "H 3.400 2.260 -1.563", "H -0.212 0.913 2.353", "H -2.324 -4.201 -0.026", "H -0.591 -4.370 -0.410", "H -1.075 -3.657 1.160", "H -2.102 4.203 -0.146", "H -1.138 3.399 -1.033", "H -1.508 0.466 0.024", "H -1.977 1.213 1.465", "H -2.285 2.006 0.096", "H -1.268 0.569 3.445"], "intermediate 1": ["O -0.494 0.101 1.631", "Si 0.308 -1.242 0.915", "Si -0.929 -3.126 0.234", "P 0.891 -2.288 3.009", "H 1.756 -1.127 0.568", "O 0.167 -0.328 -0.735", "O -1.181 -0.214 -1.237", "C -1.553 1.017 -1.585", "C -2.912 1.012 -2.216", "O -0.866 2.018 -1.429", "O 0.395 2.365 0.843", "O 2.863 2.130 0.351", "O 2.319 0.855 -1.958", "H -0.639 0.007 2.585", "H -1.563 -3.071 -1.111", "H -0.021 -4.309 0.245", "H -2.007 -3.408 1.225", "H 1.512 -1.151 3.599", "H -0.334 -2.129 3.720", "H 2.800 1.629 -0.509", "H -3.524 1.791 -1.739", "H -2.792 1.275 -3.279", "H -3.401 0.034 -2.134", "H 0.060 1.489 1.262", "H -0.008 2.325 -0.076", "H 1.427 2.276 0.705", "H 3.306 1.529 0.971", "H 2.911 0.138 -2.233", "H 1.507 0.403 -1.624"], "saddle 2": ["O -0.986 0.057 1.546", "Si -0.118 -1.290 0.946", "Si -1.490 -3.058 0.235", "P 0.621 -2.090 3.047", "H 1.386 -1.228 0.544", "O 0.265 -0.493 -0.588", "O -1.006 0.009 -1.573", "C -0.985 1.262 -1.916", "C -2.001 1.599 -2.981", "O -0.222 2.124 -1.459", "O 0.274 2.259 1.058", "O 2.754 1.779 1.288", "O 2.771 0.650 -1.178", "H -1.347 -0.023 2.442", "H -2.535 -3.332 1.261", "H -2.182 -2.833 -1.066", "H -0.672 -4.295 0.099", "H -0.584 -2.716 3.477", "H 1.187 -3.283 2.520", "H 2.932 1.084 1.941", "H -2.540 2.509 -2.682", "H -1.450 1.816 -3.911", "H -2.703 0.776 -3.160", "H -0.240 1.436 1.365", "H 0.148 2.235 0.047", "H 1.285 2.074 1.223", "H 2.888 1.350 0.399", "H 2.682 1.352 -1.842", "H 1.868 0.273 -1.084"], "the products' complex": ["O -0.324 -0.896 2.034", "Si -0.068 -1.699 0.616", "Si 0.955 -3.740 1.143", "P -2.036 -1.861 -0.503", "H 0.609 -0.088 -0.867", "O 0.977 -0.858 -0.364", "O -0.074 1.143 -1.832", "C -1.219 1.596 -1.856", "C -2.009 1.761 -3.120", "O -1.869 1.956 -0.768", "O -0.626 1.744 1.531", "O 1.898 2.592 1.411", "O 3.231 0.309 0.724", "H -0.500 0.077 1.953", "H 2.277 -3.533 1.794", "H 0.089 -4.518 2.068", "H 1.157 -4.538 -0.096", "H -1.560 -2.822 -1.437", "H -2.587 -2.824 0.386", "H 2.431 1.791 1.167", "H -2.740 0.935 -3.170", "H -2.572 2.704 -3.109", "H -1.350 1.708 -3.994", "H 0.309 2.103 1.493", "H -1.326 1.838 0.079", "H -1.097 2.288 2.181", "H 2.047 3.224 0.692", "H 2.472 -0.193 0.344", "H 3.505 -0.199 1.503"], "saddle 3": ["O 1.763 -0.352 1.964", "Si 0.668 -1.573 1.894", "Si 1.548 -3.459 2.987", "P -1.456 -1.084 2.493", "H 0.474 -1.993 0.384", "O -0.099 -1.286 -0.752", "O -0.786 -0.604 -2.211", "C -1.264 0.589 -2.021", "C -2.006 1.133 -3.220", "O -1.145 1.246 -0.979", "O -2.285 3.764 -0.717", "O 2.261 -0.279 -1.418", "O 1.262 1.661 0.282", "H 1.584 0.469 1.428", "H 1.679 -3.174 4.440", "H 2.882 -3.789 2.424", "H 0.622 -4.603 2.788", "H -1.418 0.221 1.933", "H -1.092 -0.670 3.805", "H 0.830 -0.971 -1.019", "H -1.543 2.088 -3.509", "H -3.044 1.335 -2.913", "H -1.998 0.438 -4.068", "H -2.444 4.099 -1.612", "H -1.893 2.872 -0.856", "H 2.164 0.530 -0.870", "H 3.012 -0.758 -1.034", "H 1.360 2.603 0.486", "H 0.363 1.548 -0.107"]}, "run_times": ["search by a learned potential (OrbMol-v2) plus a model of solvation, 2 runs (29 atoms): 412 to 643 s each on 32 vCPUs (AMD EPYC).", "convergence of saddles, with the descents to their ends, by B3LYP-D4 in C-PCM water, in PySCF, 4 runs (29 atoms): 886 to 1,256 s each on 8 vCPUs (AMD EPYC).", "relaxation of the lowest candidates by B3LYP-D4 in C-PCM water, in PySCF, 3 runs (29 atoms): 431 to 608 s each on 8 vCPUs (AMD EPYC).", "vibrations by B3LYP-D4 in C-PCM water, in PySCF, 7 runs (29 atoms): 598 to 796 s each on 32 vCPUs (AMD EPYC, Intel Xeon).", "def2-TZVPD single points in PySCF, in four functionals in SMD water, and in ωB97M-V also in C-PCM and a vacuum, 7 runs (29 atoms): 591 to 1,144 s each on 8 vCPUs (AMD EPYC, Intel Xeon).", "search by a learned potential (OrbMol-v2) plus a model of solvation, 4 runs (11 to 18 atoms): 25 to 634 s each on 16 vCPUs (AMD EPYC).", "relaxation of the lowest candidates by B3LYP-D4 in C-PCM water, in PySCF, 5 runs (8 to 18 atoms): 30 to 246 s each on 4 vCPUs (AMD EPYC).", "vibrations by B3LYP-D4 in C-PCM water, in PySCF, 4 runs (8 to 12 atoms): 50 to 288 s each on 4 vCPUs (AMD EPYC).", "vibrations by B3LYP-D4 in C-PCM water, in PySCF (18 atoms): 214 s on 16 vCPUs (AMD EPYC).", "search by a learned potential (OrbMol-v2) plus a model of solvation, 2 runs (8 to 9 atoms): 22 to 279 s each on 4 vCPUs (AMD EPYC).", "def2-TZVPD single points in PySCF, in four functionals in SMD water, and in ωB97M-V also in C-PCM and a vacuum, 5 runs (8 to 18 atoms): 44 to 325 s each on 4 vCPUs (AMD EPYC)."]}